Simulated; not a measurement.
{"property": "capture of carriers at a defect's level", "host": "α-quartz SiO₂", "formula": "SiO2", "space_group": "P3_221", "defect": "F on a site of O next to a vacancy of Si", "symbol": "F_O–v_Si", "level": "(+1/0)", "method": "Every value is calculated by DFT, and not measured, in our plane-wave PAW DFT code. Each is under its method's name: the screened hybrid HSE06; DD-r²SCAN, which is r²SCAN with a share of 1/ε∞ = 0.417 of unscreened exact exchange; the middle-range hybrid HISS; or plain r²SCAN, whose gap is too narrow. The cell has 144 sites, on r²SCAN's lattice, with one mean-value k-point and smooth cutoffs centred on 510 eV (HSE06 and HISS) and 570 eV (DD-r²SCAN and r²SCAN). Each charge's start came from a search of many sites, shapes and spins in r²SCAN and HSE06, on an earlier build. HSE06 relaxed those starts. To find two states that a downhill path joins, one charge's structure is then given the other charge and relaxed. Each method relaxed both states at those spins, and followed each along the line through the minima, with closed shells kept unpolarised. Lower electronic states were searched for at both minima's structures, and not at the other points. The points take a looser SCF tolerance than the default, which moved a test's energy by under 0.2 meV. Where the carrier leaves its orbital on the defect, the difference of the two curves is extended as a straight line. Levels have Kumagai and Oba's correction (Phys. Rev. B 89, 195205), and count from that method's own band edges. The ions beyond the cell are added, as a second vibration that a point charge displaces, to the relaxation energies, Huang–Rhys factors, light, barriers and cross-sections. Cross-sections follow Alkauskas, Yan and Van de Walle (Phys. Rev. B 90, 075202), on each method's anharmonic curves. All take HSE06's electron–phonon coupling with the bands within 26 meV of the edge, uncorrected for the cell's charge, and a point charge's Sommerfeld factor at HSE06's harmonic mean mass. That analysis is by our own code. There is no spin–orbit coupling, dispersion term, vibrational entropy or narrowing of the gap by vibrations.", "lab_check": {"result": "This kind missed most of the marks that were set before it was compared with measurements. Only its levels passed. The figures are HSE06's, mostly for Si, Ge and GaN, and no gate oxide or silicon nitride was checked.", "levels": "Passed in HSE06 and DD-r²SCAN, and missed in the other two. 55 of 57 were found, and missed by 0.13 eV on average (10% of the gap), and by up to 0.67. DD-r²SCAN's missed by 0.13, HISS's by 0.18 and r²SCAN's by 0.28. Differences within a host missed by 0.14 eV, which is 90% of their mean size, though those over 0.2 eV had the right sign in 93% of pairs. The only three in oxides (Ga₂O₃ and ZnO) were all about 0.4 eV too shallow (34 to 71% of their depth). HSE06's gaps of GaN and AlN are 8% too narrow, and the other hybrids' 5 to 16% too wide. Oxides' gaps may be further off.", "relaxation_energies": "Missed. 20 were too large by 0.17 eV on average (53% of the measured mean), as an offset and not a factor, and the other hybrids' were larger still. In GaN about 0.07 eV of that comes from how the measured ones are defined. Changes within a host were good to 28%, and those over 0.1 eV had the right sign in 96% of pairs. Ten phonon energies were 37% too low, largely as they leave out the ions beyond the cell.", "light": "Missed. All 16 energies were too low, by 0.45 eV on average (17%; DD-r²SCAN's missed by 12% and HISS's by 11%) and by up to 1.3 in ZnO, though changes over 0.2 eV within a host all had the right sign. Ten widths in GaN were within 11% on average, but their order was unreliable.", "cross_sections": "Missed badly. 30 of 44 got a value. The 16 that release under three times their relaxation energy were off by a median factor of 10, and by up to 10⁵. The other 14 were off by a median factor of about 6,000, and by up to 10¹⁰ or more, nearly all too low, as were all 7 at attractive centres.", "barriers": "Missed. The cross-sections' own had a value for only 11, which missed by 0.02 eV on average, or as much as their size. Of the 16 classical barriers on the curves, 8 were under 0.1 eV, and the rest were 0.12 to 2.3 eV. So a high barrier or a small cross-section here doesn't show that the real capture is slow."}, "known_error": "A random sample, of 69 levels of 25 defects, was repeated in HSE06 in a cell about twice as large, at one k-point. In gaps over 2 eV the levels moved by 0.3% of the gap on average, the relaxation energies by 1.5% of their mean and the barriers by 5% of theirs. In narrower gaps those were 1.3%, 7% and 27%, the last mostly in a few cases. Cross-sections typically moved under twofold, but at worst by over 10⁵ (in Ge). By the later, fuller set of those repeats, about one in nine distances between the minima, and one in seven Huang–Rhys factors, moved by 10% or more. Searching 26 crossings in all coordinates changed their barriers by about 20% of their mean, and lowered 5 by over 0.1 eV. In a small cell, VASP's HSE06 repeated 172 sums of the two relaxation energies to 0.3% of their mean in the wider gaps, and to 0.5% in the narrower. In one more it ended in another electronic state, and was 55% higher. A barrier that rests on an extended curve is rough. Searching 61 defects again, with three times the random moves, found a lower state at 7 of their 183 stable charges (4%).", "definitions": "Q is the mass-weighted distance along the straight line from the higher charge's minimum (x = 0) to the lower's (x = 1). A charge's relaxation energy is its energy at the other's structure above its own minimum. Its phonon energy is from the cell's curvature along Q about that minimum, and its Huang–Rhys factor counts the phonons in its relaxation. A barrier on the curves is the least classical energy at which the two states meet, with the carrier at its band's edge. Tunnelling or a crossing off the line can make a real activation energy far lower, and a repulsive centre's field adds to it. Marcus's is (released − λ)²/4λ, for the mean relaxation energy λ, where the two are within twofold. A capture is inverted if it releases more than the final charge's relaxation energy. Light's energies are vertical ones, between the level and that band's edge. They're given where they lie in the gap and both charges keep the carrier on the defect, and don't show that it glows. A width is at half height, for a Gaussian. It takes one vibration along the line for all those in the cell, and so is narrower than they would give wherever soft and stiff ones both take part. A cross-section is for direct capture by many phonons alone, into one final structure, and is the coefficient over √(3kT/m), with the density-of-states mass. It leaves out capture through excited or hydrogen-like states, other vibrations, Auger capture and light, so a real one can be far larger. The carrier is taken to be in its band, though many oxides trap holes by themselves. A host's atom between the sites, with an empty site beside it, has sometimes just swung aside by about 1 Å, with its bonds whole. A small v is a vacancy.", "notes_with_values_in_HSE06_unless_they_name_another_method": ["Some of these results are doubtful; see the notes after them."], "band_gap_eV": {"HSE06": 7.82, "DD-r²SCAN": 10.58, "HISS": 8.97, "r²SCAN": 6.61}, "level_above_valence_band_eV": {"HSE06": 4.56, "DD-r²SCAN": 5.85, "HISS": 5.21, "r²SCAN": 3.4}, "distance_between_the_minima_u½Å": {"HSE06": 4.47, "DD-r²SCAN": 8.46, "HISS": 7.48, "r²SCAN": 4.5}, "longest_move_of_an_atom_Å": {"HSE06": 0.63, "DD-r²SCAN": 1.46, "HISS": 0.98, "r²SCAN": 0.65}, "part_of_each_relaxation_energy_from_ions_beyond_the_cell_eV": 0.33, "states": [{"charge": 1, "net_spin_μB": 0, "structure_in_HSE06": "One O lies between the sites, with 2 O at 1.39 to 1.44 Å. One Si lies between the sites, with 4 O at 1.58 to 1.82 Å. One F lies on a 2-fold site of O, with 1 Si at 1.57 Å. A 4-fold site of Si is empty, 1.31 Å from the O, 4.42 Å from the Si and 1.82 Å from the F. A 2-fold site of O is empty, 2.21 Å from the O, 3.01 Å from the Si and 2.69 Å from the F. A 4-fold site of Si is empty, 3.77 Å from the O, 1.39 Å from the Si and 3.48 Å from the F.", "relaxation_energy_eV": {"HSE06": 3.14, "DD-r²SCAN": 4.81, "HISS": 4.64, "r²SCAN": 2.67}, "phonon_energy_meV": {"HSE06": 51, "DD-r²SCAN": 60, "HISS": 67, "r²SCAN": 48}, "Huang_Rhys_factor": {"HSE06": 58.0, "DD-r²SCAN": 77.0, "HISS": 67.0, "r²SCAN": 51.0}}, {"charge": 0, "net_spin_μB": 1, "structure_in_HSE06": "One O lies between the sites, with 1 O at 1.40 Å. One Si lies between the sites, with 4 O at 1.58 to 1.82 Å. One F lies on a 2-fold site of O, with 1 Si at 1.56 Å. A 4-fold site of Si is empty, 1.73 Å from the O, 4.47 Å from the Si and 1.79 Å from the F. A 2-fold site of O is empty, 2.71 Å from the O, 3.05 Å from the Si and 2.69 Å from the F. A 4-fold site of Si is empty, 4.25 Å from the O, 1.43 Å from the Si and 3.48 Å from the F.", "relaxation_is_a_rough_one_from_an_extended_curve_in": "HSE06, DD-r²SCAN, HISS and r²SCAN", "relaxation_energy_eV": {"HSE06": 3.92, "DD-r²SCAN": 5.23, "HISS": 4.9, "r²SCAN": 3.78}, "phonon_energy_meV": {"HSE06": 32, "DD-r²SCAN": 26, "HISS": 30, "r²SCAN": 32}, "Huang_Rhys_factor": {"HSE06": 120.0, "DD-r²SCAN": 190.0, "HISS": 150.0, "r²SCAN": 110.0}}], "electron_capture": {"reaction": "F_O–v_Si(+1) + e⁻ → F_O–v_Si(0)", "centre": "attractive", "energy_released_eV": {"HSE06": 3.26, "DD-r²SCAN": 4.73, "HISS": 3.76, "r²SCAN": 3.2}, "barrier_rests_on_an_extended_curve_in": "HSE06, DD-r²SCAN, HISS and r²SCAN", "barrier_on_the_curves_eV": {"HSE06": 0.05, "DD-r²SCAN": 0.02, "HISS": 0.09, "r²SCAN": 0.03}, "Marcus's_barrier_eV": {"HSE06": 0.01, "DD-r²SCAN": 0.0, "HISS": 0.05, "r²SCAN": 0.0}, "absorbed_light_that_frees_the_carrier_eV": {"HSE06": 6.4, "DD-r²SCAN": 9.54, "HISS": 8.4, "r²SCAN": 5.87}, "doubts_on_the_cross_section": "The coupling along the line is very weak, as it is where symmetry forbids it, so other vibrations, or a band just past the edge, may carry the capture. An attractive centre often captures much faster through its hydrogen-like states.", "direct_multiphonon_cross_section_at_300_K_cm²": {"HSE06": 6.1e-16, "r²SCAN": 9.5e-16}, "in_HSE06": {"coupling_eV_per_u½Å": 0.0022, "coupling_taken_at": "F_O–v_Si(0)", "Sommerfeld_factor_at_300_K": 25.0, "coefficient_at_300_K_cm³_per_s": 1e-08, "cross_section_cm²": {"150 K": 1e-15, "450 K": 4.7e-16}, "its_activation_energy_near_300_K_eV": -0.02}}, "hole_capture": {"reaction": "F_O–v_Si(0) + h⁺ → F_O–v_Si(+1)", "centre": "neutral", "energy_released_eV": {"HSE06": 4.56, "DD-r²SCAN": 5.85, "HISS": 5.21, "r²SCAN": 3.4}, "Marcus's_barrier_eV": {"HSE06": 0.07, "DD-r²SCAN": 0.03, "HISS": 0.01, "r²SCAN": 0.0}, "emitted_light_eV": {"HSE06": 1.42, "DD-r²SCAN": 1.04, "HISS": 0.58, "r²SCAN": 0.74}, "its_width_at_0_K_eV": {"HSE06": 0.66}, "no_cross_section": "No usable electron–phonon coupling was obtained."}, "agreement_between_methods": {"the_level_lies": {"in the gap's upper half": "HSE06, DD-r²SCAN, HISS and r²SCAN"}, "the_lower_barrier_on_the_curves_is": {"the electron's": "HSE06, DD-r²SCAN and r²SCAN", "neither, within 0.05 eV or both too high": "HISS"}, "the_electron's_capture_is": {"not inverted": "HSE06, DD-r²SCAN, HISS and r²SCAN"}, "the_hole's_capture_is": {"inverted": "HSE06, DD-r²SCAN, HISS and r²SCAN"}, "range_of_λ_among_the_hybrids_as_percent_of_its_mean": 34}, "atoms_in_HSE06": {"orbital_that_takes_the_carrier": "By Löwdin's projections at x = 0.5 and one k-point, which can make like atoms differ, it has 44% on O1 (mostly p), 43% on O2 (mostly p) and 6% on O3 (mostly p), and 0% on the half of the atoms that is furthest from the defect.", "bonds_and_near_distances_that_change_most_Å_from_+1_to_0": ["O2–O1 1.395 → 2.165", "O2–O3 2.271 → 2.934", "Si3–O2 1.668 → 1.574", "Si3–O10 1.601 → 1.678", "O3–F1 2.860 → 2.920", "Si3–O9 1.609 → 1.659", "O2–F1 2.669 → 2.717", "Si3–O8 1.599 → 1.643", "O3–O1 1.440 → 1.401"], "columns": "atom | place at x = 0, in Å from the defect's middle | move to x = 1, in Å | moments at x = 0 and 1, in μB | Bader charges likewise", "nearest_atoms": ["F1 | 1.36 -1.64 0.53 | 0.09 0.08 -0.06 | 0.00 0.00 | -0.86 -0.86", "O1 | 0.06 -0.89 -2.14 | 0.16 -0.12 -0.47 | 0.00 0.50 | -0.04 -0.30", "Si1 | -0.70 2.26 1.83 | -0.01 0.03 0.03 | 0.00 0.00 | 3.33 3.32", "O2 | -0.14 -2.16 -1.61 | -0.34 -0.34 0.41 | 0.00 0.39 | -0.80 -1.29", "O3 | 1.49 -0.66 -2.15 | 0.07 -0.02 -0.15 | 0.00 0.06 | -0.84 -0.88", "Si2 | 1.84 -3.06 0.97 | -0.02 0.05 -0.07 | 0.00 0.00 | 3.36 3.36", "O4 | -1.10 2.89 0.44 | 0.00 0.02 0.02 | 0.00 0.00 | -1.67 -1.67", "O5 | 0.82 1.84 1.91 | -0.01 0.03 0.04 | 0.00 0.00 | -1.66 -1.66", "O6 | -1.62 1.04 2.30 | -0.01 0.03 0.01 | 0.00 0.00 | -1.66 -1.66", "O7 | -1.09 3.55 3.05 | -0.02 0.03 0.03 | 0.00 0.00 | -1.70 -1.70", "Si3 | -0.40 -3.32 -2.78 | -0.05 0.06 0.20 | 0.00 0.01 | 3.33 3.31", "O8 | -1.52 -2.84 -3.81 | 0.03 0.04 0.05 | 0.00 0.00 | -1.67 -1.67", "O9 | 0.95 -3.66 -3.59 | -0.01 0.05 0.17 | 0.00 0.00 | -1.67 -1.67", "O10 | -0.89 -4.60 -1.95 | -0.14 -0.18 -0.24 | 0.00 0.01 | -1.67 -1.67"]}, "curves_in_HSE06": {"columns": "x | Q in u½Å | the cell's energy in eV above its own minimum, of F_O–v_Si(+1) | of F_O–v_Si(0). Brackets mark a point that the curve leaves out, as one charge's electrons are changing their state there or before it, and a dash one that wasn't obtained.", "points": ["-0.59 | -2.65 | 2.542 | (5.491)", "-0.43 | -1.93 | 1.388 | (4.348)", "-0.29 | -1.29 | 0.613 | (3.579)", "-0.16 | -0.73 | 0.184 | (3.154)", "0.00 | 0.00 | 0.000 | (2.958)", "0.17 | 0.75 | 0.158 | 2.591", "0.33 | 1.49 | 0.551 | 1.584", "0.50 | 2.24 | 1.074 | 0.801", "0.67 | 2.98 | 1.650 | 0.318", "0.83 | 3.73 | 2.234 | 0.072", "1.00 | 4.47 | 2.809 | 0.000", "1.23 | 5.49 | 3.585 | 0.112", "1.53 | 6.86 | 4.677 | 0.590", "1.82 | 8.15 | (5.876) | 1.428", "2.09 | 9.37 | – | 2.625"]}, "host_crystal": {"primitive_cell_Å": ["4.9192 0.0000 0.0000", "-2.4596 4.2602 0.0000", "0.0000 0.0000 5.4160"], "supercell_matrix": [[-2, 1, 0], [-2, -3, 0], [2, 1, 2]], "nearest_image_Å": 13, "means_over_directions_in_r²SCAN": {"optical_permittivity": 2.4, "static_permittivity": 4.5, "mean_longitudinal_optical_phonon_meV": 124}, "masses_of_one_band_and_valley_in_HSE06": {"electron": {"density_of_states": 0.49, "harmonic_mean": 0.49}, "hole": {"density_of_states": 4.2, "harmonic_mean": 3.0}}}, "notes_on_the_results": {"notes_with_values_in_HSE06_unless_they_name_another_method": ["At the other charge's structure F_O–v_Si(+1) has a lower electronic state than the one whose values are given: by 0.81 eV in HSE06 (net spin 0 μB), 2.60 eV in DD-r²SCAN (net spin 2 μB), 1.96 eV in HISS (net spin 2 μB) and 0.48 eV in r²SCAN (net spin 0 μB).", "This F_O–v_Si(0) lies 1.89 eV above the lowest that was found at that charge, and so is metastable. The level between the two charges' lowest states is at 2.67 eV from the valence band's edge.", "In HSE06, DD-r²SCAN, HISS and r²SCAN an atom moves by over 0.6 Å, so one straight vibration describes the change only roughly.", "In DD-r²SCAN and HISS an atom ended over 0.25 Å from its start, so the values are for another structure than HSE06's.", "In r²SCAN the carrier changes its orbital on the defect between the minima. The curves keep to one orbital, so barriers beyond that change are less sure.", "A level that involves a strongly relaxed state can depend on the cell. "]}, "run_times": ["HSE06 relaxation and search for lower electronic states in our DFT code, 4 runs (143 atoms): 20 to 41 s each on one H100.", "HSE06 in our DFT code: both charges' relaxations, the points of both curves, and the searches for lower electronic states (143 atoms): 164 s on one H100.", "HSE06 relaxation of the perfect supercell, and band edges in the primitive cell, in our DFT code (144 atoms): 15 s on one H200.", "HSE06 electron–phonon couplings with the band edges in our DFT code (143 atoms): 76 s on one H100.", "DD-r²SCAN in our DFT code: both charges' relaxations, the points of both curves, and the searches for lower electronic states (143 atoms): 514 s on one H100.", "DD-r²SCAN relaxation of the perfect supercell, and band edges in the primitive cell, in our DFT code (144 atoms): 16 s on one H200.", "HISS in our DFT code: both charges' relaxations, the points of both curves, and the searches for lower electronic states (143 atoms): 344 s on one H100.", "HISS relaxation of the perfect supercell, and band edges in the primitive cell, in our DFT code (144 atoms): 24 s on one H200.", "r²SCAN in our DFT code: both charges' relaxations, the points of both curves, and the searches for lower electronic states (143 atoms): 761 s on 32 vCPUs (AMD EPYC 9755).", "r²SCAN relaxation of the perfect supercell, and band edges in the primitive cell, in our DFT code (144 atoms): 10 s on 32 vCPUs (AMD EPYC)."]}